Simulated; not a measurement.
{"material": "Ruddlesden–Popper Sr₄Ti₃O₁₀ with 2 K for Sr and 2 Ta for Ti in 2 formula units, in the lowest arrangement found, stress-free", "wanted": "its permittivity, soft modes and gap, as a capacitor's dielectric", "series": ["Ruddlesden–Popper Sr₄Ti₃O₁₀ with n times 1 K for Sr and 1 Ta for Ti, in the lowest arrangement found, stress-free: the share changes"], "method": "Plane-wave PAW DFT in VASP 6.6.1 (a patched build, r10), at 0 K and without spin, in a neutral periodic cell, Sr₆K₂Ti₄Ta₂O₂₀. It has a cutoff of 600 eV, mostly the GW potentials, a correction for Pulay stress, and 16 k-points, moved a quarter of a step off Γ. The learned potential PET-MAD relaxed all 114 distinct arrangements of the added and missing atoms. It then searched for distortions from 222 shaken starts, and PBEsol relaxed its lowest 6 minima and went on from the lowest. The arrangements had two searches, of which the second and longer favoured symmetric ones, and replaced the first only if PBEsol put it 3 meV per formula unit lower. As the cell repeats, its added K and Ta atoms form endless sheets of sites under 4 Å apart. Each functional relaxed the atoms and the lattice itself, and went on downhill wherever a vibration at Γ was unstable, alone or with a strain, whose stiffness was taken from the learned potential. So only distortions with this cell's period were tried. Force constants are by central differences: along all 99 directions in PBEsol, and along the soft and polar ones (24 in r²SCAN+rVV10 and 21 in the LDA) in the others, with PBEsol's between the rest. Optical permittivities and Born charges are by perturbation theory, which VASP doesn't have for meta-GGAs. So each permittivity that is labelled r²SCAN+rVV10 has that functional's structure and forces, but PBEsol's optical part and Born charges on that structure. For fields of 1 MV/cm, the atoms are relaxed at fixed strain under the field's forces on their zero-field Born charges, with the symmetry that the field leaves. Gaps are on a finer mesh through Γ. A hybrid's is for the r²SCAN+rVV10 structure, as PBEsol's gap there plus the hybrid's change from it on a coarse mesh. The dielectric-dependent hybrid is PBE0 with its share of exact exchange set to 1 over PBEsol's mean optical permittivity there.", "definitions": "Permittivities are relative and at fixed strain, for one domain with classical ions at 0 K, and have no part from moving walls, hopping defects or carriers. a, b and c are the conventional axes of the ideal Ruddlesden–Popper structure, as this cell deforms them. Where it shears them, values along a, b and c are along the three perpendicular directions that lie nearest to them. A mean is a third of the trace. A numerical range is for every force constant being 0.1 eV/Å² stiffer or softer, and a permittivity is given as over a value where a direction that carries a dipole is too flat to resolve. The permittivity between two fields is the change in electric displacement over the change in field, each applied to the relaxed cell. An axis's soft mode is the lowest transverse vibration that gives at least a tenth of the ions' permittivity along it, or else the one that gives most. Where several give about a tenth, a slight change in the forces can change which that is. A negative frequency is an imaginary one. A polar distortion is one that allows a polarisation which the ions on their ideal sites wouldn't, and may be only a dopant's off-centring. Shifts are from the nearest ideal sites, less the anions' mean shift. Their polarisation has no part from the electrons, and includes that of the atoms that move around a dopant or vacancy, which isn't ferroelectricity. Space groups hold within 0.012 Å, and coordinations are Hoppe's effective ones. A cell's framework is the bonds of the cations on Ti's sites, up to 1.3 times each one's mean length. The cell counts as its phase while it keeps most of the ideal framework's bonds, gains few others, and keeps roughly its shape, so it may be tilted, distorted, or rebuilt around a dopant.", "known_errors": ["Against measurements, where the first method is judged by marks that were set beforehand. In these checks alone, a cell with any polar distortion counts as having a 1/ε of 0, since none of the measured crystals is ferroelectric.", "1/ε of titanates and KTaO₃ at room temperature, in r²SCAN+rVV10, PBEsol and the LDA: 5 values are off by a mean 46%, 61% and 32%, or with signs −43%, −61% and −12% (mark 20%). That misses. Scored again afterwards, with each polar cell's own permittivity: 5 values are off by a mean 36%, 42% and 32%, or with signs −33%, −41% and −12%.", "1/ε of rutile, titanates and BaZrO₃ under 50 K, in r²SCAN+rVV10, PBEsol and the LDA: 6 values are off by a mean 32%, 49% and 31%, or with signs −27%, −49% and −2.7% (mark 20%). That misses.", "1/ε between undoped oxides or their axes, in r²SCAN+rVV10, PBEsol and the LDA: 20 changes are off by 23%, 24% and 26% of their mean size (mark 50%); the sign is right in 20, 20 and 20 of 20 (mark 80%). That passes. Scored again afterwards, with each polar cell's own permittivity: 20 changes are off by 24%, 26% and 26% of their mean size; the sign is right in 20, 19 and 20 of 20.", "1/ε with doping or alloying, in rutile, perovskites and MgO, where Al in rutile has only a sign, in r²SCAN+rVV10, PBEsol and the LDA: 7 changes are off by 132%, 122% and 136% of their mean size (mark 50%); the sign is right in 8, 5 and 7 of 10 (mark 80%). That misses. Scored again afterwards, with each polar cell's own permittivity: 7 changes are off by 62%, 72% and 63% of their mean size; the sign is right in 8, 6 and 7 of 10.", "Whether a crystal, alloy or strained film is ferroelectric when cold, in r²SCAN+rVV10, PBEsol and the LDA: it's right in 17, 15 and 17 of 19 (mark 80%). That passes.", "SrTiO₃'s permittivity between ±1 MV/cm at room temperature, from a fit that is probably extrapolated, and which of two directions in rutile a field lowers more, in r²SCAN+rVV10, PBEsol and the LDA: 1 value is off by 39%, 54% and 17%, or with signs 39%, 54% and 17% (mark 30%); the sign is right in 1, 1 and 1 of 1 (mark 100%). That misses.", "Undoped oxides' soft modes at room temperature, in r²SCAN+rVV10, PBEsol and the LDA: 11 values are off by a mean 17%, 27% and 15%, or with signs −14%, −27% and −9% (mark 15%). That misses.", "Undoped oxides' lattice constants at room temperature, in r²SCAN+rVV10, PBEsol and the LDA: 12 values are off by a mean 0.2%, 0.3% and 1.2%, or with signs −0.2%, −0.3% and −1.2% (mark 0.5%). That passes.", "Undoped oxides' optical permittivity, which for the first method is PBEsol's on its structure, in r²SCAN+rVV10, PBEsol and the LDA: 7 values are off by a mean 15%, 16% and 15%, or with signs 15%, 16% and 15% (mark 10%). That misses.", "Undoped oxides' gaps, mostly optical ones, in HSE06, the dielectric-dependent hybrid, r²SCAN+rVV10, PBEsol and the LDA: 18 values are off by a mean 8%, 6%, 29%, 42% and 40%, or with signs −2.6%, 3.0%, −29%, −42% and −40% (mark 10%); 11 changes are off by 38%, 20%, 38%, 48% and 43% of their mean size (mark 50%); the sign is right in 10, 11, 10, 9 and 10 of 11 (mark 80%). That passes.", "A ferroelectric cell's permittivity is that of one frozen domain. So a dopant or strain that makes it more polar can lower it here, and yet raise it at room temperature, by bringing the Curie point nearer. No such permittivity has a check against measurements.", "A finer k-mesh moved a soft mode's force constant by up to 0.1 eV/Å² in rutile, anatase and SrTiO₃, which is about 3% of a permittivity of 100, and 30% of one of 1,000. Equivalent axes can differ by as much. Four cases were repeated whole on finer meshes, which moved their gaps by under 1%.", "In the first 63 repeats in Quantum ESPRESSO, with other potentials, PBEsol's 1/ε differed by a median 3%. Soft crystals differed more: KTaO₃'s permittivity was about 330 here and 2,500 there, and BaO's 109 and 75.", "A doped cell is one arrangement, and not an average over them. So the arrangement, and the cell's shape, can decide the sign of a change, and of a trend with the share.", "The learned potential slightly favours polar forms. Of the first 135 cells that were searched again from another seed, two ended lower, by 1 and 4 meV per formula unit. "], "doubts": ["Some of these results are doubtful; see the notes after them."], "static_permittivity_along_a_b_c": {"r²SCAN+rVV10": [115, 115, 19.8], "PBEsol": [203, 203, 20.8], "LDA": [110, 109, 19.4]}, "mean_static_permittivity": {"r²SCAN+rVV10": 83.1, "PBEsol": 142, "LDA": 79.5}, "principal_static_permittivities": {"r²SCAN+rVV10": [19.8, 114, 115], "PBEsol": [20.8, 196, 210], "LDA": [19.4, 108, 111]}, "optical_permittivity_along_a_b_c": {"PBEsol on the r²SCAN+rVV10 structure": [5.23, 5.23, 4.78], "PBEsol": [5.23, 5.23, 4.78], "LDA": [5.26, 5.26, 4.84]}, "along a (the most polarisable axis in PBEsol)": {"static_permittivity's_numerical_range": {"r²SCAN+rVV10": [107, 125], "PBEsol": [171, "no upper bound"], "LDA": [101, 128]}, "permittivity_between_fields_of_±1_MV_per_cm": {"r²SCAN+rVV10": 93.9, "PBEsol": 118, "LDA": 91.7}, "polarisation_gained_in_each_field_uC_per_cm2": {"r²SCAN+rVV10": [8.23, 8.23], "PBEsol": [10.38, 10.38], "LDA": [8.03, 8.03]}, "energy_stored_in_each_field_J_per_cm3": {"r²SCAN+rVV10": [3.75, 3.75], "PBEsol": [4.23, 4.23], "LDA": [3.71, 3.71]}}, "soft_mode_along_a_b_c_per_cm": {"r²SCAN+rVV10": [105, 111, 130], "PBEsol": [38, 38, 123], "LDA": [112, 105, 134]}, "its_share_of_the_ions'_permittivity": {"r²SCAN+rVV10": [0.25, 0.44, 0.21], "PBEsol": [0.11, 0.13, 0.11], "LDA": [0.32, 0.23, 0.12]}, "the_cell's_lowest_and_highest_optical_vibration_per_cm": {"PBEsol": [38, 858]}, "gap_eV": {"r²SCAN+rVV10": 2.48, "PBEsol": 2.06, "LDA": 2.07, "HSE06": 3.63, "dielectric-dependent hybrid": 3.87}, "dielectric-dependent_hybrid's_share_of_exact_exchange": 0.197, "space_group": {"r²SCAN+rVV10": "C2, whose arrangement is itself polar", "PBEsol": "C2, whose arrangement is itself polar", "LDA": "C2, whose arrangement is itself polar"}, "a_b_c_A": {"r²SCAN+rVV10": [3.907, 3.907, 28.751], "PBEsol": [3.903, 3.903, 28.725], "LDA": [3.865, 3.865, 28.425]}, "angles_deg": {"r²SCAN+rVV10": [90.0, 90.0, 90.0], "PBEsol": [90.0, 90.0, 90.0], "LDA": [90.0, 90.0, 90.0]}, "volume_per_formula_unit_A3": {"r²SCAN+rVV10": 219.47, "PBEsol": 218.77, "LDA": 212.32}, "mean_polar_shift_of_Ti_along_a_b_c_A": {"r²SCAN+rVV10": [0.0, 0.0, -0.031], "PBEsol": [0.0, 0.0, -0.033], "LDA": [0.0, 0.0, -0.029]}, "polarisation_of_the_ions'_shifts_by_formal_charges_uC_per_cm2": {"r²SCAN+rVV10": 6.1, "PBEsol": 6.7, "LDA": 6.2}, "mean_angle_at_the_anions_that_join_octahedra_deg": {"r²SCAN+rVV10": 169.9, "PBEsol": 169.2, "LDA": 168.8}, "what_explains_them_in_r²SCAN+rVV10": {"by_element": {"K": {"mean_bond_A": 2.752, "shortest_bond_A": 2.551, "coordination": 8.7, "largest_shift_A": 0.13, "mean_PBEsol_born_charge_along_a_b_c_e": [1.11, 1.11, 1.51]}, "Sr": {"mean_bond_A": 2.719, "shortest_bond_A": 2.543, "coordination": 10.3, "largest_shift_A": 0.11, "mean_PBEsol_born_charge_along_a_b_c_e": [2.5, 2.5, 2.55]}, "Ti": {"mean_bond_A": 1.946, "shortest_bond_A": 1.784, "coordination": 5.7, "largest_shift_A": 0.22, "mean_PBEsol_born_charge_along_a_b_c_e": [6.76, 6.76, 5.37]}, "Ta": {"mean_bond_A": 1.974, "shortest_bond_A": 1.884, "coordination": 5.8, "largest_shift_A": 0.14, "mean_PBEsol_born_charge_along_a_b_c_e": [7.79, 7.8, 6.3]}, "O": {"largest_shift_A": 0.33, "mean_PBEsol_born_charge_along_a_b_c_e": [-2.99, -2.99, -2.62]}}, "framework's_bonds": {"ideal": 36, "lost": 0, "new": 0}, "valence_edge": {"over_the_mean_potential_at_the_oxygen_cores_eV": 122.06, "elements'_shares": {"O": 0.98}}, "conduction_edge": {"over_the_mean_potential_at_the_oxygen_cores_eV": 124.54, "elements'_shares": {"Ti": 0.94}}}, "changes": {"from": "Ruddlesden–Popper Sr₄Ti₃O₁₀, stress-free", "1000 over the mean static permittivity": {"r²SCAN+rVV10": 6.6, "PBEsol": 5.0, "LDA": 5.9, "methods_agree_on_the_sign": "yes"}, "the permittivity between fields of ±1 MV/cm along the most polarisable axis": {"r²SCAN+rVV10": -53.1, "PBEsol": -54.0, "LDA": -43.3, "methods_agree_on_the_sign": "yes"}, "the gap, in eV": {"r²SCAN+rVV10": 0.21, "PBEsol": 0.19, "LDA": 0.19, "HSE06": 0.23, "dielectric-dependent hybrid": 0.42, "methods_agree_on_the_sign": "yes"}}, "r²SCAN+rVV10_structure": {"cell_A": [[3.907, 3.907, 0.0], [3.907, -3.907, 0.0], [-1.954, -1.954, -14.375]], "fractional_positions": {"K": "0.2057 0.5000 0.4115; 0.7060 0.0000 0.4120", "Sr": "0.0724 0.5000 0.1448; 0.2967 0.0000 0.5934; 0.5724 0.0000 0.1449; 0.4278 0.0000 0.8556; 0.7963 0.5000 0.5927; 0.9278 0.5000 0.8555", "Ti": "0.3590 0.5000 0.7180; 0.8599 0.0000 0.7198; 0.9995 0.0000 0.9990; 0.6452 0.5000 0.2904", "Ta": "0.1427 0.0000 0.2854; 0.5004 0.5000 0.0007", "O": "0.1045 0.2583 0.7248; 0.1207 0.7579 0.7248; 0.2945 0.5000 0.5890; 0.4309 0.5000 0.8619; 0.3837 0.2537 0.2700; 0.6041 0.2421 0.7248; 0.2083 0.0000 0.4165; 0.7950 0.0000 0.5901; 0.0668 0.0000 0.1336; 0.9320 0.0000 0.8640; 0.2901 0.2071 0.9983; 0.3887 0.7513 0.2700; 0.6203 0.7417 0.7248; 0.2062 0.7090 0.9982; 0.8863 0.7463 0.2700; 0.8813 0.2487 0.2700; 0.7073 0.5000 0.4145; 0.5673 0.5000 0.1345; 0.7082 0.7929 0.9983; 0.7921 0.2910 0.9982"}}, "notes_on_the_results": {"doubts": ["In PBEsol a vibration that carries a dipole is so soft that the static permittivity along a (the most polarisable axis in PBEsol) is uncertain by more than 20%.", "In r²SCAN+rVV10, PBEsol and the LDA the cell is polar, so its permittivity may be a frozen ferroelectric's, and far from that at room temperature."]}, "run_times": ["a search with the learned potential PET-MAD (34 atoms): 273 s on 16 vCPUs (AMD EPYC).", "a search with the learned potential PET-MAD (34 atoms): 320 s on 32 vCPUs (Intel Xeon).", "PBEsol relaxation in VASP, 8 runs (34 atoms): 325 to 1,296 s each on 32 vCPUs (AMD EPYC, Intel Xeon).", "PBEsol forces on displaced atoms in VASP, 11 runs (34 atoms): 1,059 to 1,955 s each on 32 vCPUs (AMD EPYC, Intel Xeon).", "r²SCAN+rVV10 relaxation in VASP (34 atoms): 1,868 s on 32 vCPUs (AMD EPYC).", "PBEsol permittivity and Born charges by perturbation theory in VASP, 2 runs (34 atoms): 1,876 to 2,361 s each on 32 vCPUs (AMD EPYC).", "r²SCAN+rVV10 forces on displaced atoms in VASP, 11 runs (34 atoms): 788 to 2,162 s each on 32 vCPUs (AMD EPYC, Intel Xeon).", "r²SCAN+rVV10 relaxation under constant forces in VASP, 2 runs (34 atoms): 779 to 1,444 s each on 32 vCPUs (AMD EPYC).", "r²SCAN+rVV10 levels on a fine mesh in VASP (34 atoms): 435 s on 32 vCPUs (AMD EPYC).", "PBEsol relaxation under constant forces in VASP, 2 runs (34 atoms): 510 to 1,220 s each on 32 vCPUs (AMD EPYC).", "PBEsol levels on a fine mesh in VASP, 2 runs (34 atoms): 190 to 288 s each on 32 vCPUs (AMD EPYC, Intel Xeon).", "LDA relaxation in VASP (34 atoms): 1,006 s on 32 vCPUs (AMD EPYC).", "LDA forces on displaced atoms in VASP, 4 runs (34 atoms): 699 to 1,779 s each on 32 vCPUs (AMD EPYC, Intel Xeon).", "LDA permittivity and Born charges by perturbation theory in VASP (34 atoms): 2,472 s on 32 vCPUs (AMD EPYC).", "LDA relaxation under constant forces in VASP (34 atoms): 470 s on 32 vCPUs (Intel Xeon).", "LDA levels on a fine mesh in VASP (34 atoms): 332 s on 32 vCPUs (AMD EPYC).", "HSE06 single point in VASP (34 atoms): 4,911 s on 32 vCPUs (AMD EPYC).", "dielectric-dependent hybrid single point in VASP (34 atoms): 1,611 s on 32 vCPUs (AMD EPYC)."]}